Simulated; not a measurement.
{"material": "amorphous Al₄₇P₂₈Si₂₅ oxide", "family": "silicate glasses and oxynitrides", "design": {"base": "Al", "second": "P", "second_percent": 28, "third": "Si", "third_percent": 25, "fourth": null, "fourth_percent": 0, "nitrogen": 0}, "nominal_atomic_percent": {"Al": 16.18, "O": 65.58, "P": 9.64, "Si": 8.61}, "method": "One cell of this glass, which learned potentials quenched from the melt and DFT then relaxed. One cell's values scatter about the glass's. Springs kept the hot anions from pairing. So fast a quench leaves more disorder than a real glass has, and the composition may really crystallise or unmix. VASP then calculated the cells in r²SCAN+rVV10 at one k-point, without spin. A cell counts as relaxed if no force is over 0.15 eV/Å. A learned potential proposes how the ions follow a strain or a field, and directions in which it slides are pinned. That can leave one cell's modulus a fifth too high. The moduli are Voigt's averages, an upper bound. Neighbours are counted within 1.32 times the cation's usual distance to its three nearest anions, and their means are over the cations. The mean bond length averages each kind of bond's median. The formation energy is from the elements' crystals and molecules, whose runs had their own cutoff and k-meshes, with no correction. The electrons' responses are plain r²SCAN's. The spectrum is of independent electrons on a finer mesh, with the empty bands raised by HSE06's shift. Tauc's line is fitted where α is 30,000 to 200,000 per cm, and no gap is given where it ends well below the cells' lowest transitions. The index is at 633 nm, from ε∞ in a finite field, with that spectrum's dispersion.", "check_against_measurements": {"summary": "Against measurements on dense films and bulk glasses of oxides and oxynitrides, this method's mean error, and its root-mean-square error in a change, were: density 1% low and 5% (45 cases); Young's modulus 18% low and 21% (29 cases); index 1% high and 3% (34 cases); dielectric constant κ 3% low and 37% (76 cases); Tauc gap 13% low and 23% (31 cases, and 1 with no value). Over amorphous materials of all sorts, they were 1% high and 2% for 50 bond lengths, and 1% high and 13% for 53 coordination numbers. No formation energy or thermal conductivity was compared.", "properties": {"density": {"bar": "met", "least_change_taken_as_resolved": "12%"}, "Young's modulus": {"bar": "missed, with an error in a change of 21% (23% among films), against a bar of 11% and 64% for predicting no change", "least_change_taken_as_resolved": "26%"}, "refractive index": {"bar": "missed, with an error in a change of 4.1% among films, against a bar of 3.5% and 19% for predicting no change", "least_change_taken_as_resolved": "7%"}, "dielectric constant κ": {"bar": "missed, with an error in a change of 37% (45% among films), against a bar of 15% and 90% for predicting no change", "least_change_taken_as_resolved": "57%"}, "Tauc gap": {"bar": "missed, with an error in a change of 23%, against a bar of 9% and 39% for predicting no change", "least_change_taken_as_resolved": "26%"}, "mean bond length": {"bar": "missed, with an error in a change of 2.7% among films, against a bar of 2% and 22% for predicting no change", "least_change_taken_as_resolved": "4%"}, "mean coordination number": {"bar": "missed, with an error in a change of 13% (15% among films), against a bar of 10% and 69% for predicting no change", "least_change_taken_as_resolved": "17%"}}}, "atoms_in_the_cell": {"Al": 16, "O": 65, "P": 10, "Si": 8}, "density_g_per_cm3": 2.526, "youngs_modulus_gpa": 81.592, "mean_coordination": 4.088, "mean_bond_length_angstrom": 1.66, "formation_energy_ev_per_atom": -2.899, "static_dielectric_constant": 4.76, "refractive_index": 1.522, "tauc_gap_ev": 6.918, "bulk_modulus_gpa": 52.807, "shear_modulus_gpa": 32.834, "electronic_dielectric_constant": 2.291, "hse06_gap_between_levels_at_gamma_ev": 5.958, "failures": [], "structure_from_the_learned_potential": {"cubic_cell_side_angstrom": 10.964, "positions_angstrom": {"Al": [[5.489, 3.007, 2.998], [8.485, 5.478, 9.483], [6.957, 9.313, 9.487], [0.292, 2.746, 5.481], [8.415, 7.181, 2.834], [8.828, 10.263, 2.155], [1.881, 0.219, 9.11], [0.477, 8.238, 7.025], [3.532, 2.644, 9.578], [6.713, 3.914, 5.632], [5.998, 5.522, 2.725], [7.609, 9.168, 4.904], [7.135, 3.347, 0.657], [4.25, 5.594, 6.482], [2.958, 0.445, 0.997], [9.956, 2.937, 10.523]], "O": [[7.632, 10.673, 5.657], [4.85, 6.565, 0.248], [8.406, 6.01, 7.782], [1.199, 5.42, 8.067], [1.658, 7.97, 8.259], [2.478, 6.263, 10.184], [0.986, 0.86, 7.771], [2.608, 1.283, 10.402], [1.483, 3.674, 2.586], [8.493, 4.437, 5.498], [6.456, 1.734, 0.313], [6.889, 5.957, 10.038], [4.765, 6.787, 3.169], [10.562, 1.156, 5.734], [0.231, 3.335, 7.147], [9.703, 10.756, 7.654], [0.053, 4.732, 5.103], [7.161, 10.573, 1.484], [10.28, 10.041, 1.12], [0.261, 3.764, 9.635], [5.546, 10.246, 9.124], [1.754, 2.347, 4.614], [8.194, 7.813, 5.921], [4.772, 1.676, 8.828], [2.7, 5.261, 5.612], [10.334, 2.555, 1.204], [6.997, 6.688, 3.946], [4.69, 0.055, 0.962], [8.249, 10.368, 9.783], [5.915, 8.874, 4.346], [0.611, 8.08, 0.228], [1.874, 10.031, 1.116], [2.372, 3.217, 8.396], [1.484, 6.174, 3.447], [9.46, 7.428, 1.504], [6.575, 8.325, 10.887], [3.743, 6.274, 7.979], [6.998, 6.502, 1.533], [5.775, 4.13, 1.561], [5.046, 6.969, 5.653], [3.801, 3.159, 3.458], [4.045, 4.051, 10.405], [7.58, 1.187, 7.878], [5.827, 1.339, 2.719], [9.633, 1.587, 9.56], [8.481, 8.937, 3.351], [9.832, 6.309, 10.13], [8.393, 3.902, 10.414], [5.536, 4.488, 6.699], [6.774, 2.192, 5.56], [0.544, 9.848, 6.293], [3.063, 5.342, 1.518], [0.728, 7.192, 5.693], [3.317, 10.678, 8.232], [2.453, 1.389, 2.38], [6.141, 4.275, 3.995], [8.005, 3.088, 2.156], [5.346, 0.303, 6.842], [9.331, 5.676, 3.434], [0.679, 10.232, 9.955], [7.379, 8.23, 8.204], [9.232, 0.798, 2.916], [9.913, 3.142, 3.893], [9.861, 8.021, 7.746], [0.417, 5.6, 1.134]], "P": [[0.58, 9.618, 0.391], [2.404, 2.62, 3.266], [5.588, 7.393, 4.322], [1.012, 3.905, 8.315], [4.746, 0.246, 8.269], [6.06, 0.656, 1.356], [6.348, 6.86, 0.147], [8.47, 7.515, 7.404], [9.561, 4.609, 4.458], [10.944, 0.18, 6.842]], "Si": [[10.519, 6.828, 0.496], [8.761, 0.533, 8.792], [6.884, 0.876, 6.433], [9.369, 2.305, 2.457], [1.383, 5.932, 5.039], [2.321, 6.567, 8.597], [1.602, 5.257, 2.148], [3.627, 5.473, 0.018]]}}, "structure_relaxed_by_dft": {"cubic_cell_side_angstrom": 10.966, "positions_angstrom": {"Al": [[5.492, 3.007, 3.013], [8.49, 5.466, 9.479], [6.96, 9.318, 9.489], [0.29, 2.75, 5.479], [8.41, 7.173, 2.825], [8.826, 10.259, 2.149], [1.873, 0.213, 9.113], [0.473, 8.243, 7.03], [3.527, 2.643, 9.586], [6.714, 3.915, 5.635], [5.993, 5.521, 2.725], [7.613, 9.162, 4.902], [7.146, 3.349, 0.663], [4.251, 5.589, 6.483], [2.954, 0.442, 1.002], [9.968, 2.942, 10.526]], "O": [[7.626, 10.661, 5.67], [4.857, 6.559, 0.232], [8.402, 6.012, 7.78], [1.204, 5.42, 8.068], [1.651, 7.982, 8.268], [2.477, 6.262, 10.183], [0.984, 0.845, 7.769], [2.598, 1.28, 10.404], [1.495, 3.68, 2.583], [8.493, 4.427, 5.49], [6.484, 1.729, 0.322], [6.908, 5.957, 10.051], [4.77, 6.799, 3.161], [10.562, 1.162, 5.741], [0.248, 3.338, 7.145], [9.698, 10.766, 7.654], [0.047, 4.734, 5.102], [7.153, 10.563, 1.489], [10.271, 10.036, 1.111], [0.266, 3.762, 9.629], [5.556, 10.253, 9.122], [1.746, 2.35, 4.603], [8.193, 7.812, 5.926], [4.769, 1.674, 8.846], [2.702, 5.248, 5.616], [10.347, 2.556, 1.204], [6.994, 6.686, 3.941], [4.691, 0.077, 0.962], [8.254, 10.373, 9.788], [5.92, 8.869, 4.353], [0.605, 8.082, 0.235], [1.862, 10.035, 1.113], [2.379, 3.224, 8.401], [1.471, 6.178, 3.453], [9.441, 7.417, 1.486], [6.568, 8.321, 10.874], [3.742, 6.288, 7.971], [6.987, 6.507, 1.532], [5.783, 4.125, 1.567], [5.036, 6.958, 5.64], [3.804, 3.153, 3.455], [4.039, 4.041, 10.428], [7.579, 1.194, 7.881], [5.844, 1.345, 2.719], [9.641, 1.604, 9.549], [8.482, 8.93, 3.346], [9.839, 6.303, 10.115], [8.4, 3.899, 10.421], [5.54, 4.488, 6.705], [6.776, 2.191, 5.552], [0.52, 9.847, 6.29], [3.068, 5.362, 1.527], [0.733, 7.187, 5.711], [3.321, 10.684, 8.247], [2.453, 1.4, 2.369], [6.142, 4.282, 3.999], [8.022, 3.112, 2.16], [5.341, 0.319, 6.852], [9.327, 5.674, 3.437], [0.671, 10.225, 9.953], [7.391, 8.236, 8.209], [9.223, 0.796, 2.913], [9.924, 3.143, 3.892], [9.862, 8.017, 7.742], [0.416, 5.599, 1.132]], "P": [[0.57, 9.618, 0.388], [2.406, 2.622, 3.263], [5.589, 7.39, 4.32], [1.02, 3.908, 8.316], [4.75, 0.25, 8.281], [6.067, 0.656, 1.359], [6.351, 6.86, 0.144], [8.471, 7.515, 7.408], [9.56, 4.607, 4.454], [10.937, 0.181, 6.841]], "Si": [[10.517, 6.824, 0.487], [8.762, 0.541, 8.797], [6.884, 0.877, 6.434], [9.376, 2.305, 2.457], [1.384, 5.929, 5.047], [2.319, 6.576, 8.597], [1.603, 5.266, 2.149], [3.624, 5.476, 0.023]]}}, "run_times": ["melt and quench on the learned potential PET-MAD-S 1.6 (with VASP's single points, to correct its pressure), 6 runs (99 to 102 atoms): 2,690 to 3,751 s each on 4 vCPUs (Intel Xeon).", "r²SCAN+rVV10 relaxation in VASP, 6 runs (99 to 102 atoms): 267 to 407 s each on 16 vCPUs (AMD EPYC, Intel Xeon).", "r²SCAN response to a field in VASP, 4 runs (99 to 102 atoms): 607 to 1,453 s each on 16 vCPUs (AMD EPYC, Intel Xeon).", "r²SCAN response to a field in VASP (again, by damped steps, as the Born charges had missed their sum rule), 4 runs (99 to 102 atoms): 1,517 to 3,024 s each on 16 vCPUs (AMD EPYC).", "r²SCAN+rVV10 force constants in VASP, 4 runs (99 to 102 atoms): 483 to 672 s each on 16 vCPUs (AMD EPYC, Intel Xeon).", "r²SCAN+rVV10 elastic constants in VASP, 5 runs (99 to 102 atoms): 871 to 1,431 s each on 16 vCPUs (AMD EPYC).", "HSE06 levels in VASP, 4 runs (99 to 102 atoms): 114 to 168 s each on 16 vCPUs (AMD EPYC, Intel Xeon).", "r²SCAN optical spectrum in VASP, 4 runs (99 to 102 atoms): 436 to 849 s each on 16 vCPUs (AMD EPYC, Intel Xeon).", "r²SCAN+rVV10 elastic constants in VASP, with no result: 1,143 s on 16 vCPUs (AMD EPYC)."]}